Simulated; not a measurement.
{"formula": "Ba7SrTi8O24", "space_group": "I4mm", "property": "core-level shift in X-ray photoemission", "of": {"line": "O 1s", "reference": "IrO₂, in space group 136"}, "method": {"name": "r²SCAN without spin–orbit coupling, with a core electron taken out of one atom in a supercell of 160 atoms, and the valence electrons relaxed (ΔSCF). Our own script subtracts the reference crystal's result", "program": "VASP 6.6.1, with our DFT code and pydefect 0.10.1 for a charged supercell's images", "known_error": "In our tests on 16 lines of oxides with a gap, 11 shifts were 0.4 to 1.5 eV above the measured ones, by 1.1 on average, and the others, which were Ti's and those of the narrow-gap Bi₂O₂Se, were up to 0.8 below them."}, "notes": ["The hole leaves the supercell charged. The screening part includes a correction of +0.27 eV for its periodic images, with the electrons' permittivity of 5.0 to 5.7 that our DFT code gives in r²SCAN.", "Counted from the valence band's top, as the known error's measurements of such crystals are too, a shift tells as much of that top as of the atom's charge. Counted from the Fermi level, as most spectra are, the line would lie higher by up to that top's real distance from the conduction band. The top is r²SCAN's, whose error differs between kinds of state, so a small shift between two crystals with unlike tops may be the functional's.", "The sites of O are numbered as the structure lists them, and a value without a site is the mean over its atoms.", "A positive shift is a higher binding energy than the reference's. The initial-state part is from the level's depth in the ground state, and the screening part is positive where the hole is screened less well than in the reference. Satellites, vibrations and surfaces are left out.", "The level's depth is from the crystal's own cell, and the screening part from two runs of the supercell with the same settings, with the hole and without. There the hole's atom is a species of its own, and the others may have softer PAW files.", "The reference was calculated at its measured structure.", "The remaining notes are on the crystal's structure and ground state.", "The gap in r²SCAN is typically 20 to 30% too narrow, by our tests."], "values": {"binding_energy_from_the_valence_band_top_eV": 527.77, "binding_energy_shift_eV": -2.23, "initial_state_part_eV": -3.32, "screening_part_eV": 1.08, "binding_energy_from_the_valence_band_top_by_site_eV": {"O1": 527.96, "O2": 527.89, "O3": 527.7, "O4": 527.72, "O5": 527.65, "O6": 527.67}, "binding_energy_shift_by_site_eV": {"O1": -2.04, "O2": -2.11, "O3": -2.3, "O4": -2.28, "O5": -2.35, "O6": -2.33}, "initial_state_part_by_site_eV": {"O1": -3.14, "O2": -3.2, "O3": -3.39, "O4": -3.36, "O5": -3.42, "O6": -3.41}, "screening_part_by_site_eV": {"O1": 1.1, "O2": 1.09, "O3": 1.09, "O4": 1.08, "O5": 1.07, "O6": 1.08}, "counted_from": "the valence band's top", "reference_counted_from": "the Fermi level"}, "structure": {"cell": {"a": 7.928, "c": 16.353}, "sites": [["Ba", "2a", 0, 0, 0], ["Ba", "2a", 0, 0, 0.2486], ["Ba", "2a", 0, 0, 0.4981], ["Ba", "4b", 0, 0.5, 0.2488], ["Ba", "4b", 0, 0.5, 0.499], ["Sr", "2a", 0, 0, 0.7528], ["Ti", "8c", 0.2482, 0.2482, 0.6292], ["Ti", "8c", 0.2489, 0.2489, 0.8774], ["O", "8c", 0.2455, 0.2455, 0.7406], ["O", "8c", 0.2494, 0.2494, 0.9894], ["O", "8d", 0.2466, 0, 0.8671], ["O", "8d", 0.2481, 0, 0.6189], ["O", "8d", 0.251, 0, 0.1201], ["O", "8d", 0.2511, 0, 0.3679]], "relaxed_in": "r²SCAN", "starting_structure": "an ordered model of a disordered alloy, made by putting other elements into a structure from the Materials Project or the Crystallography Open Database and relaxing it with the learned potential PET-OMat"}, "ground_state": {"method": "r²SCAN", "program": "our DFT code", "energy_above_hull_meV_per_atom": 4, "magnetic_order": "none"}, "run_times": {"this_property": ["Our DFT code, r²SCAN DFPT permittivity and Born charges with their ground state (40 atoms, 36 k-points, further k-points of its own for the field's response): 67 s on 16 vCPUs (AMD EPYC).", "pydefect, image-charge correction: 2 s on 4 vCPUs (AMD EPYC).", "Its runs, timed or not, include those on its reference."]}}